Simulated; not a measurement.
{"formula": "Gd3ONTe2", "space_group": "Pnma", "property": "effective masses", "method": {"name": "r²SCAN without spin–orbit coupling or phonons, as the bare bands' conductivity masses, averaged over each edge's carriers at 300 K", "program": "The DFT code and BoltzTraP2 26.3.1", "known_error": "We have no test on magnets, whose masses depend strongly on the functional."}, "notes": ["A carrier's mass is the harmonic mean over directions.", "The distance to the next band is the least at one k-point, among the states within 0.1 eV of the edge.", "Spin–orbit coupling on its heavy atoms can change the masses markedly.", "The moments are held in their order, which a real crystal may have lost at 300 K. Another order, even of nearly the same energy, can halve or double a heavy mass.", "Values are capped at 50 mₑ. A heavier mass is only rough, and the interpolation's noise can make it far too light.", "Coordinates of k are in the reciprocal axes of the conventional cell.", "The remaining notes are on the crystal's structure and ground state.", "The gap in r²SCAN is typically 20 to 30% too narrow, by our tests.", "r²SCAN can choose the wrong magnetic order, or give one to a crystal that really has none."], "values": {"electron_mass_mₑ": 0.81, "electron_masses_by_direction_mₑ": {"along b": 0.27, "along a": 23, "along c": "over 50"}, "electron_density_of_states_mass_mₑ": 3.6, "effective_density_of_conduction_states_at_300_K_per_cm3": 1.7e+20, "conduction_bottom_at": "Γ", "distance_to_the_next_conduction_band_of_its_spin_eV": 0.0, "hole_mass_mₑ": 0.48, "hole_masses_by_direction_mₑ": {"along b": 0.17, "along a": 4.9, "along c": 8.5}, "hole_density_of_states_mass_mₑ": 1.4, "effective_density_of_valence_states_at_300_K_per_cm3": 4e+19, "valence_top_at": "zone-boundary point k = (0, 0, 0.5)", "distance_to_the_next_valence_band_of_its_spin_eV": 0.0}, "structure": {"cell": {"a": 13.458, "b": 4.096, "c": 12.21}, "sites": [["Gd", "4c", 0.0223, 0.25, 0.1208], ["Gd", "4c", 0.189, 0.25, 0.8526], ["Gd", "4c", 0.3949, 0.25, 0.1154], ["O", "4c", 0.0404, 0.25, 0.9333], ["N", "4c", 0.3697, 0.25, 0.2894], ["Te", "4c", 0.2722, 0.25, 0.5726], ["Te", "4c", 0.4337, 0.25, 0.848]], "relaxed_in": "r²SCAN", "starting_structure": "a calculated one from the Materials Project"}, "ground_state": {"method": "r²SCAN", "program": "dft", "energy_above_hull_meV_per_atom": 0, "magnetic_order": "antiferromagnetic"}, "notes_on_the_results": {"notes": ["The conduction band comes within 0.02 eV of its bottom at the zone-boundary point k = (0, 0, 0.5) too.", "Electrons, whose edge lies at Γ: 0.27 mₑ along b, 23.1 along a and 600 along c, with a harmonic mean of 0.81. Their band comes within 0.02 eV of that edge at the zone-boundary point k = (0, 0, 0.5), where the gap counts as direct. Their density-of-states mass, with all bands and valleys, is 3.59 mₑ. At the edge's own wavevector, the next band of its spin lies 0.03 eV higher. Among the states within 0.1 eV of the edge, that vertical distance falls to zero."]}, "run_times": {"this_property": ["r²SCAN single point with band energies, 10 runs (28 atoms, 81 k-points, spin-polarised): from 59 s (bands at 1 k-point) to 6.3 min (bands at 160 k-points) on 16 vCPUs (AMD EPYC), summing to 42 min.", "BoltzTraP2, band interpolation and Boltzmann transport (28 atoms, 16 bands, 561 irreducible k-points): 13 s on 4 vCPUs (Intel Xeon).", "Together these used 11 vCPU-hours."]}}